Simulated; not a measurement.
{"title": "Ga(C₂H₅)₃(g) → Ga(C₂H₅)₂* + C₂H₅*, at two top atoms that face each other across a trough (bare In and bare P) on InP(110)", "sort": "dissociative adsorption", "process": "epitaxy on InP from the vapour, or its doping, pretreatment or contamination", "equation": "Ga(C₂H₅)₃(g) → Ga(C₂H₅)₂* + C₂H₅*", "surface": "InP(110): unreconstructed, and the face of cleavage rather than the usual one of growth. It is clean. The site is two top atoms that face each other across a trough (In and P), which are bare. In the equation, * marks a group on the surface.", "molecules": ["triethylgallium"], "series": [{"series": "dissociative adsorption, as the reaction changes (crystal: InP; face: (110); cover of the other sites: none; at two top atoms that face each other across a trough (bare In and bare P))", "what_changes": "the reaction", "here": "Ga(C₂H₅)₃(g) → Ga(C₂H₅)₂* + C₂H₅*"}, {"series": "dissociative adsorption, as the site changes (reaction: Ga(C₂H₅)₃(g) → Ga(C₂H₅)₂* + C₂H₅*; crystal: InP; face: (110); cover of the other sites: none)", "what_changes": "the site", "here": "at two top atoms that face each other across a trough (bare In and bare P)"}, {"series": "dissociative adsorption, as the crystal changes (reaction: Ga(C₂H₅)₃(g) → Ga(C₂H₅)₂* + C₂H₅*; face: (110); cover of the other sites: none; site: two top atoms that face each other across a trough)", "what_changes": "the crystal", "here": "InP, at two top atoms that face each other across a trough (bare In and bare P)"}], "method": {"slab": "The slab has 5 atomic layers, and was built at the bulk's r²SCAN+rVV10 lattice constants. Its lowest layer is held, as is the underside's ending of H. The top's reconstruction and cover were chosen, and weren't tested against others. For this record DFT relaxed all but the 24 held atoms of the slab's 72 (In₃₀P₃₀H₁₂), in a periodic cell of 12.49 by 11.77 Å at 90° (1.47 nm²) that is 27.5 Å high.", "dft": "Plane-wave PAW DFT in our DFT code, with a cutoff of 510 eV (around which the plane waves fade out), a 2×2 mesh of k-points shifted from Γ by 0.5 and 0.5 of a step, Gaussian smearing of 0.02 eV and a dipole correction. Each gas is one molecule in a box, at the same cutoff. Structures were converged on r²SCAN+rVV10's own forces, to 0.03 eV/Å unless a doubt says otherwise, by our optimiser, in which a learned potential only chooses the next point. Each energy is then a single point with a search for lower electronic states, magnetic ones included. The values in HSE06-D3(BJ), rev-vdW-DF2, RPBE and ωB97M-V are such single points on r²SCAN+rVV10's structures, and not those methods' own minima or saddles. RPBE has no dispersion term, so can put a state that dispersion binds, as it does a large adsorbed molecule, far too high.", "search": "Paths were searched with the potential PET-MAD (PET-MAD-S 1.6, learned from r²SCAN without spin), with D3(BJ) added. From 2 choices of reacting atoms it relaxed 398 poses with the bonds half made, tried to climb from 64 of them to saddles, and drove the bonds from 40 other starts, and found 44 paths, repeats included. The choices were of these sorts: Ga(C₂H₅)₂ goes to the In atom and C₂H₅ to the P atom; Ga(C₂H₅)₂ goes to the P atom and C₂H₅ to the In atom. 3 of the lowest paths were then tried in DFT. The record gives one that runs downhill from the gas if there is one, and otherwise the lowest, preferring those without side reactions. Each saddle has a negative curvature in DFT, and was followed down on both sides. A lower path, or another reaction altogether, may exist. Any barrier between the gas and the path's start wasn't searched for in DFT.", "zero_point_terms": "They are harmonic, from the vibrations of 15 atoms at and around the reacting bonds, with all the others held. Each is for r²SCAN+rVV10's own states, and needn't suit a method whose value is between others. None is given for a value whose free molecule isn't wholly among those atoms.", "warnings": "The optimiser's points go through the program's interface for dynamics, which can warn of a trajectory's energy whenever the search jumps to an unrelated structure. A real change of electronic state at a given structure shows against its single point, and is then listed as a doubt."}, "known_errors": ["This sort of step missed our check against measurements. Against 3 measured activation energies of hydrides' and HCl's sticking on Si(001) and Ge(001), with zero-point terms added and the lowest of our mechanisms for each, r²SCAN+rVV10 was off by 0.33 eV on average (98% of their mean size), and too low in each. On the same structures the error was 0.26 eV (77%) in HSE06-D3(BJ), 0.21 eV (62%) in rev-vdW-DF2, 0.19 eV (57%) in RPBE. An apparent activation energy of sticking is only a rough measure of the saddle's energy from the gas.", "In 94 random steps of this kind, a second search with two to four times the tries found a path more than 0.1 eV lower, or one with no barrier, in 6, where barriers averaged 1.0 eV. Six slower ones hadn't ended, and neither search can find a mechanism that wasn't among its routes.", "On our structures, mostly of non-metals, VASP's single points repeated 133 of r²SCAN+rVV10's barriers to 0.008 eV on average (1% of their mean size), and 159 reaction energies to 0.012 eV (1%). A finer k-mesh moved such values by under 0.01 eV on average (under 1%), and by 0.17 eV at most.", "Energies are electronic ones, extrapolated to no smearing, with no zero-point, thermal or entropy terms and no spin–orbit coupling. They hold for this slab and coverage, and the slab's size wasn't varied for this case."], "reacting_bonds": {"site_and_mechanism": "Ga(C₂H₅)₂ goes to the P atom and C₂H₅ to the In atom", "bonds_to_form": ["Ga73–P10", "C74–In8"], "bonds_to_break": ["Ga73–C74"]}, "outcome": "One saddle was found on the path.", "values": [{"quantity": "barrier", "definition": "The energy of the saddle less that of the path's start.", "eV": {"r²SCAN+rVV10": 0.1, "HSE06-D3(BJ)": 0.1, "rev-vdW-DF2": 0.1, "RPBE": 0.13, "ωB97M-V": 0.13}, "agreement": "The slab's 4 methods with dispersion span 0.03 eV.", "zero_point_term_to_add_eV": {"r²SCAN+rVV10": -0.03}}, {"quantity": "saddle's energy from the gas", "definition": "The energy of the saddle less that of the reactants apart. It's negative where the saddle lies below the gas's level.", "eV": {"r²SCAN+rVV10": -1.46, "HSE06-D3(BJ)": -1.58, "rev-vdW-DF2": -1.17, "RPBE": 0.23, "ωB97M-V": -1.39}, "agreement": "The slab's 4 methods with dispersion agree on the sign, and span 0.41 eV, or 28% of r²SCAN+rVV10's value. RPBE, without dispersion, has the opposite sign to r²SCAN+rVV10."}, {"quantity": "reverse barrier", "definition": "The energy of the saddle less that of the path's end.", "eV": {"r²SCAN+rVV10": 0.05, "HSE06-D3(BJ)": 0.06, "rev-vdW-DF2": 0.06, "RPBE": 0.1, "ωB97M-V": 0.09}, "agreement": "The slab's 4 methods with dispersion span 0.04 eV.", "zero_point_term_to_add_eV": {"r²SCAN+rVV10": -0.03}}, {"quantity": "largest rise", "definition": "Each method's own largest rise from one state to a later one, between the reactants and the products, among the states that it calculated. In r²SCAN+rVV10 it's from the path's start to the saddle.", "eV": {"r²SCAN+rVV10": 0.1, "HSE06-D3(BJ)": 0.1, "rev-vdW-DF2": 0.1, "RPBE": 0.23, "ωB97M-V": 0.13}, "agreement": "The slab's 4 methods with dispersion span 0.03 eV.", "zero_point_term_to_add_eV": {"r²SCAN+rVV10": -0.03}}, {"quantity": "adsorption energy", "definition": "The energy of the path's start less that of the reactants apart. It's negative where the gas binds, before it reacts. Only places near the reacting sites were searched.", "eV": {"r²SCAN+rVV10": -1.55, "HSE06-D3(BJ)": -1.69, "rev-vdW-DF2": -1.27, "RPBE": 0.1, "ωB97M-V": -1.52}, "agreement": "The slab's 4 methods with dispersion agree on the sign, and span 0.42 eV, or 27% of r²SCAN+rVV10's value. RPBE, without dispersion, has the opposite sign to r²SCAN+rVV10."}, {"quantity": "reaction energy", "definition": "The energy of the path's end less that of the reactants apart. It's negative where the step releases energy. The product is the minimum in which this path ends, and may not be the lowest.", "eV": {"r²SCAN+rVV10": -1.5, "HSE06-D3(BJ)": -1.64, "rev-vdW-DF2": -1.23, "RPBE": 0.14, "ωB97M-V": -1.48}, "agreement": "The slab's 4 methods with dispersion agree on the sign, and span 0.41 eV, or 27% of r²SCAN+rVV10's value. RPBE, without dispersion, has the opposite sign to r²SCAN+rVV10."}], "rate_constants": {"about": "log₁₀ of rates in s⁻¹ over one saddle at one site, by harmonic transition-state theory. Each takes its method's energies, and r²SCAN+rVV10's quantum vibrations of the atoms that the zero-point terms cover, with those under 50 cm⁻¹ raised to that. The spread is that of the methods with dispersion. It isn't the whole error, since tunnelling, other paths, anharmonic motion and the other atoms' entropy are left out. None is given where a barrier is too low for the theory, or from a molecule that the method binds by under 3kT. They haven't been checked against measurements, and aren't rates of growth or etching.", "tables": [{"of": "From the path's start over the saddle. The molecule can desorb instead, so this doesn't rank gases by how readily they react.", "rates": [{"celsius": 400, "log10_per_second": {"r²SCAN+rVV10": null, "HSE06-D3(BJ)": 12.2, "rev-vdW-DF2": null, "RPBE": null, "ωB97M-V": 12.0}}, {"celsius": 550, "log10_per_second": {"r²SCAN+rVV10": null, "HSE06-D3(BJ)": null, "rev-vdW-DF2": null, "RPBE": null, "ωB97M-V": 12.2}}, {"celsius": 700, "log10_per_second": {"r²SCAN+rVV10": null, "HSE06-D3(BJ)": null, "rev-vdW-DF2": null, "RPBE": null, "ωB97M-V": 12.3}}]}]}, "states": {"about": "All of these are r²SCAN+rVV10's, unless a key names another method. An atom's number is its place in the cell, and a bonded neighbour is any atom within about 1.3 times the sum of the covalent radii, which at a saddle can be a mere contact. Energies count from the surface before the step, with any arriving gas far away. An imaginary wavenumber is from DFT's curvature along a direction that the optimiser's model gave, so its size is a lower limit. Stiff vibrations are the harmonic ones above 1300 cm⁻¹, of the atoms around the reacting bonds alone. A slab's gap and edges are those of the whole thin slab at its k-points, surface states and underside included, so they aren't the material's own. Those points omit Γ, so they can overstate even the slab's gap, and serve only to compare states. Where a molecule has no bound empty level, its LUMO is a state of its box. The dipole is the whole cell's, and is positive where its positive end is on top.", "in_order": [{"state": "the surface before the step", "is": "a minimum", "bonded_neighbours_Å": {"In8": "P5 2.51, P4 2.51, P20 2.52", "P10": "In1 2.51, In2 2.51, In22 2.57"}, "bader_charges_e": {"In8": 0.87, "P10": -0.83}, "gap_eV": {"r²SCAN+rVV10": 1.96, "HSE06-D3(BJ)": 2.37}, "band_edges_from_the_vacuum_eV": {"r²SCAN+rVV10": {"highest_filled": -5.62, "lowest_empty": -3.65}, "HSE06-D3(BJ)": {"highest_filled": -5.82, "lowest_empty": -3.45}}, "dipole_e_Å": -0.02}, {"state": "the arriving gas", "is": "a molecule of GaC₆H₁₅", "lengths_Å": {"Ga73–C74": 1.97}, "stiff_vibrations_per_cm": [1448, 3007, 3053], "bonded_neighbours_Å": {"Ga73": "C81 1.97, C74 1.97, C88 1.97", "C74": "H79 1.09, H80 1.10, C75 1.53, Ga73 1.97"}, "bader_charges_e": {"Ga73": 1.27, "C74": -0.36}, "homo_lumo_gap_eV": {"r²SCAN+rVV10": 4.66, "HSE06-D3(BJ)": 5.38}}, {"state": "the path's start", "is": "a minimum", "energy_eV": -1.55, "lengths_Å": {"Ga73–P10": 2.49, "C74–In8": 2.74, "Ga73–C74": 2.05}, "stiff_vibrations_per_cm": [1430, 2953, 3038], "bonded_neighbours_Å": {"In8": "P5 2.53, P4 2.53, P20 2.54, C74 2.74", "P10": "Ga73 2.49, In2 2.52, In1 2.52, In22 2.57", "Ga73": "C81 1.99, C88 2.00, C74 2.05, P10 2.49", "C74": "H80 1.10, H79 1.10, C75 1.53, Ga73 2.05, In8 2.74"}, "bader_charges_e": {"In8": 0.97, "P10": -0.94, "Ga73": 1.23, "C74": -0.39, "sum over the atoms from the gas": -0.12}, "gap_eV": {"r²SCAN+rVV10": 2.03, "HSE06-D3(BJ)": 2.46}, "dipole_e_Å": 0.09}, {"state": "the saddle", "is": "a saddle", "energy_eV": -1.46, "lengths_Å": {"Ga73–P10": 2.45, "C74–In8": 2.4, "Ga73–C74": 2.22}, "angles_deg": {"C74–Ga73–P10": 102, "Ga73–C74–In8": 149}, "imaginary_wavenumber_per_cm": 239, "stiff_vibrations_per_cm": [1404, 3044, 3157], "bonded_neighbours_Å": {"In8": "C74 2.40, P5 2.55, P4 2.56, P20 2.57", "P10": "Ga73 2.45, In2 2.53, In1 2.53, In22 2.59", "Ga73": "C81 1.98, C88 1.99, C74 2.22, P10 2.45", "C74": "H80 1.09, H79 1.09, C75 1.52, Ga73 2.22, In8 2.40"}, "bader_charges_e": {"In8": 0.99, "P10": -0.97, "Ga73": 1.22, "C74": -0.5, "sum over the atoms from the gas": -0.01}, "gap_eV": {"r²SCAN+rVV10": 1.99, "HSE06-D3(BJ)": 2.42}, "dipole_e_Å": 0.27}, {"state": "the path's end", "is": "a minimum", "energy_eV": -1.5, "lengths_Å": {"Ga73–P10": 2.39, "C74–In8": 2.26, "Ga73–C74": 2.53}, "stiff_vibrations_per_cm": [1428, 2951, 3071], "bonded_neighbours_Å": {"In8": "C74 2.26, P5 2.57, P4 2.57, P20 2.59", "P10": "Ga73 2.39, In2 2.54, In1 2.54, In22 2.61", "Ga73": "C81 1.97, C88 1.98, P10 2.39", "C74": "H80 1.09, H79 1.10, C75 1.52, In8 2.26"}, "bader_charges_e": {"In8": 1.01, "P10": -0.99, "Ga73": 1.2, "C74": -0.38, "sum over the atoms from the gas": 0.01}, "gap_eV": {"r²SCAN+rVV10": 1.95, "HSE06-D3(BJ)": 2.38}, "dipole_e_Å": 0.39}]}, "structures": {"about": "Positions in Å of the reacting groups and the atoms that hold them, with the vacuum along +z. The slab is periodic in its plane, so two bonded atoms may be printed a cell apart. The minima and saddles are r²SCAN+rVV10's.", "the path's start": "In1 -0.08 11.33 15.32; In2 4.25 11.35 15.31; P4 2.08 4.09 15.98; P5 6.23 4.18 16.01; In8 4.13 5.50 15.51; P10 2.10 10.14 15.78; P20 4.17 7.24 13.65; In22 2.09 8.69 13.66; Ga73 2.55 9.05 17.97; C74 3.59 7.36 17.45; C75 3.91 6.54 18.69; H76 4.46 5.61 18.51; H77 4.52 7.13 19.39; H78 2.99 6.26 19.22; H79 2.83 6.90 16.80; H80 4.47 7.70 16.89; C81 0.75 8.52 18.65; C82 0.09 7.39 17.87; H83 -0.91 7.13 18.25; H84 -0.04 7.68 16.82; H85 0.70 6.47 17.92; H86 0.86 8.23 19.70; H87 0.09 9.40 18.64; C88 3.65 10.40 18.95; C89 3.35 11.87 18.69; H90 3.92 12.54 19.34; H91 3.59 12.18 17.66; H92 2.29 12.11 18.83; H93 3.48 10.19 20.01; H94 4.71 10.19 18.77", "the saddle": "In1 -0.09 11.34 15.31; In2 4.28 11.37 15.29; P4 2.08 4.09 15.97; P5 6.21 4.18 16.03; In8 4.12 5.60 15.66; P10 2.11 10.17 15.76; P20 4.17 7.22 13.66; In22 2.11 8.67 13.65; Ga73 2.51 9.09 17.92; C74 3.61 7.26 17.33; C75 3.80 6.56 18.67; H76 4.78 6.07 18.74; H77 3.71 7.22 19.53; H78 3.05 5.77 18.79; H79 2.68 7.15 16.78; H80 4.39 7.90 16.92; C81 0.78 8.46 18.67; C82 0.08 7.35 17.88; H83 -0.89 7.07 18.30; H84 -0.10 7.67 16.85; H85 0.70 6.44 17.87; H86 0.96 8.13 19.69; H87 0.12 9.33 18.73; C88 3.76 10.24 18.95; C89 3.53 11.74 18.80; H90 4.20 12.33 19.43; H91 3.69 12.10 17.78; H92 2.50 12.03 19.06; H93 3.64 9.96 20.00; H94 4.79 9.99 18.67", "the path's end": "In1 -0.12 11.36 15.28; In2 4.31 11.39 15.27; P4 2.09 4.08 15.99; P5 6.21 4.17 16.02; In8 4.13 5.65 15.77; P10 2.10 10.21 15.72; P20 4.18 7.20 13.69; In22 2.11 8.64 13.63; Ga73 2.36 9.27 17.91; C74 3.69 7.19 17.36; C75 3.77 6.63 18.78; H76 4.78 6.27 18.98; H77 3.53 7.36 19.56; H78 3.10 5.78 18.90; H79 2.67 7.36 16.99; H80 4.37 8.01 17.14; C81 0.71 8.51 18.66; C82 0.06 7.36 17.89; H83 -0.89 7.04 18.33; H84 -0.15 7.66 16.85; H85 0.72 6.48 17.87; H86 0.92 8.20 19.69; H87 0.00 9.34 18.72; C88 3.71 10.29 18.93; C89 3.57 11.81 18.80; H90 4.31 12.34 19.41; H91 3.71 12.16 17.77; H92 2.58 12.16 19.11; H93 3.60 10.00 19.98; H94 4.71 9.98 18.62"}, "run_times": ["relaxations with the learned potential PET-MAD and D3(BJ) (72 atoms): 19 s on 8 vCPUs (AMD EPYC).", "search for the step's paths with the learned potential PET-MAD and D3(BJ) (94 atoms): 3,191 s on 16 vCPUs (Intel Xeon).", "r²SCAN+rVV10 relaxation in our DFT code, with the learned potential PET-MAD choosing the steps, 4 runs (72 to 94 atoms): 41 to 78 s each on 16 vCPUs (AMD EPYC).", "r²SCAN+rVV10 single point in our DFT code, with a search for lower electronic states, 7 runs (72 to 94 atoms): 69 to 114 s each on 16 vCPUs (AMD EPYC).", "r²SCAN+rVV10 relaxation of a molecule in our DFT code, with the learned potential PET-MAD choosing the steps (22 atoms): 70 s on 8 vCPUs (AMD EPYC).", "r²SCAN+rVV10 single point of a molecule in our DFT code, with a search for lower electronic states (22 atoms): 33 s on 8 vCPUs (AMD EPYC).", "r²SCAN+rVV10 search for saddles and their ends in our DFT code, with the learned potential PET-MAD choosing the steps (94 atoms): 687 s on 16 vCPUs (AMD EPYC).", "rev-vdW-DF2 single point of a molecule in our DFT code, with a search for lower electronic states (22 atoms): 21 s on 8 vCPUs (AMD EPYC).", "RPBE single point of a molecule in our DFT code, with a search for lower electronic states (22 atoms): 14 s on 8 vCPUs (AMD EPYC).", "HSE06-D3(BJ) single point of a molecule in our DFT code, with a search for lower electronic states (22 atoms): 16 s on one H200.", "ωB97M-V single point of a molecule in our DFT code, with a search for lower electronic states (22 atoms): 17 s on one H200.", "rev-vdW-DF2 single point in our DFT code, with a search for lower electronic states (72 atoms): 60 s on 16 vCPUs (AMD EPYC).", "RPBE single point in our DFT code, with a search for lower electronic states (72 atoms): 41 s on 16 vCPUs (AMD EPYC).", "HSE06-D3(BJ) single point in our DFT code, with a search for lower electronic states (72 atoms): 20 s on one H200.", "ωB97M-V single point in our DFT code, with a search for lower electronic states (72 atoms): 55 s on one H200.", "rev-vdW-DF2 single points on 3 structures in our DFT code, with a search for lower electronic states (94 atoms): 368 s on 16 vCPUs (Intel Xeon 6975P-C).", "RPBE single points on 3 structures in our DFT code, with a search for lower electronic states (94 atoms): 395 s on 16 vCPUs (Intel Xeon).", "HSE06-D3(BJ) single points on 3 structures in our DFT code, with a search for lower electronic states (94 atoms): 66 s on one H100.", "ωB97M-V single points on 3 structures in our DFT code, with a search for lower electronic states (94 atoms): 233 s on one H100.", "r²SCAN+rVV10 force constants by finite differences in our DFT code, 4 runs (72 to 94 atoms): 435 to 2,383 s each on 16 vCPUs (AMD EPYC, Intel Xeon).", "r²SCAN+rVV10 force constants by finite differences in our DFT code (22 atoms): 236 s on 8 vCPUs (AMD EPYC)."]}